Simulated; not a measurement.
{"formula": "Cs2UOI5", "space_group": "I4mm", "property": "effective masses", "method": {"name": "r²SCAN+U without spin–orbit coupling or phonons, as the bare bands' conductivity masses, averaged over each edge's carriers at 300 K", "program": "The DFT code and BoltzTraP2 26.3.1", "known_error": "We have no test on magnets or on bands as narrow as its electrons', whose masses depend strongly on the functional and the U, and whose real carriers often hop as small polarons."}, "notes": ["A carrier's mass is the harmonic mean over directions.", "The distance to the next band is the least at one k-point, among the states within 0.1 eV of the edge.", "The masses are averaged over magnetic domains.", "The moments are held in their order, which a real crystal may have lost at 300 K. Another order, even of nearly the same energy, can halve or double a heavy mass.", "Values are capped at 50 mₑ. A heavier mass is only rough, and the interpolation's noise can make it far too light.", "These masses can depend strongly on the U, and with the same U two codes differed by a quarter in one of our tests. Real carriers in such a crystal may hop as small polarons, which are left out.", "In reality an actinide's 5f bands are much changed by spin–orbit coupling and by correlation, which are left out, so the figures for any edge that is made of them are only a rough guide.", "The remaining notes are on the crystal's structure and ground state.", "The ground state's moments on uranium are the spins alone, without the orbital moments that spin–orbit coupling brings. The real moments on uranium, and their order, may be quite different, or they may vanish.", "In our tests on UO₂, CeO₂ and CeF₃, the gap in r²SCAN+U was about 1 to 3 eV too narrow (against the measured gaps in Chen and Kaltsoyannis, J. Phys. Chem. C 126, 11426, 2022; Lukens et al., Chemical Science, 2023; and Itoh et al., Journal of Luminescence, 2009).", "With spin–orbit coupling a gap in r²SCAN+U is usually too narrow, so it needn't be nearer the real one than the gap without.", "r²SCAN+U can choose the wrong magnetic order, or give one to a crystal that really has none."], "values": {"electron_mass_mₑ": "over 50", "electron_masses_by_direction_mₑ": {"in the ab plane": "over 50", "along c": "over 50"}, "electron_density_of_states_mass_mₑ": 21, "effective_density_of_conduction_states_at_300_K_per_cm3": 2.3e+21, "distance_to_the_next_conduction_band_of_its_spin_eV": 0.0, "hole_mass_mₑ": 1.3, "hole_masses_by_direction_mₑ": {"in the ab plane": 1.5, "along c": 1.1}, "hole_density_of_states_mass_mₑ": 3.6, "effective_density_of_valence_states_at_300_K_per_cm3": 1.7e+20, "distance_to_the_next_valence_band_of_its_spin_eV": 0.0}, "structure": {"cell": {"a": 8.645, "c": 11.22}, "sites": [["Cs", "4b", 0, 0.5, 0], ["U", "2a", 0, 0, 0.24], ["O", "2a", 0, 0, 0.0803], ["I", "2a", 0, 0, 0.5044], ["I", "8c", 0.2495, 0.2495, 0.2498]], "relaxed_in": "r²SCAN+U (U = 1 eV on uranium)", "starting_structure": "a calculated one from the Alexandria database"}, "ground_state": {"method": "r²SCAN+U", "program": "dft", "energy_above_hull_meV_per_atom": 64, "magnetic_order": "antiferromagnetic"}, "notes_on_the_results": {"notes": ["Electrons: 130 mₑ in the ab plane and 110 along c, with a harmonic mean of 120. Their density-of-states mass, with all bands and valleys, is 20.6 mₑ. At the edge's own wavevector, the next band of its spin lies 0.03 eV higher. Among the states within 0.1 eV of the edge, that vertical distance falls to zero.", "Two bands of one spin meet at the valence top, to within 5 meV.", "The magnetic cell is twice as large as the crystal's primitive cell. That folds the bands, so the next band can be the same one, brought from another wavevector.", "The remaining notes are on the crystal's structure and ground state.", "The spins lie 8.3 Å or more apart and hardly couple, so they would be paramagnetic at all but the lowest temperatures."]}, "run_times": {"this_property": ["r²SCAN+U single point with band energies, 6 runs (18 atoms, 64 k-points, spin-polarised): from 1.8 min (bands at 18 k-points) to 18 min (bands at 320 k-points) on 16 vCPUs (Intel Xeon), summing to 54 min.", "BoltzTraP2, band interpolation and Boltzmann transport (18 atoms, 22 bands, 398 irreducible k-points): 8 s on 4 vCPUs (AMD EPYC).", "Together these used 14 vCPU-hours."]}}